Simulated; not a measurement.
{"formula": "BaIn(BF4)F2", "space_group": "P1", "property": "effective masses", "method": {"name": "r²SCAN without spin–orbit coupling or phonons, as the bare bands' conductivity masses, averaged over each edge's carriers at 300 K", "program": "The DFT code and BoltzTraP2 26.3.1", "known_error": "We have no test on bands as narrow as its holes', whose masses depend strongly on the functional, and whose real carriers often hop as small polarons, while in our tests the electrons' masses of 12 semiconductors were 8% off HSE06's."}, "notes": ["A carrier's mass is the harmonic mean over directions.", "The distance to the next band is the least at one k-point, among the states within 0.1 eV of the edge.", "Values are capped at 50 mₑ. A heavier mass is only rough, and the interpolation's noise can make it far too light.", "Coordinates of k are in the reciprocal axes of the conventional cell.", "The remaining notes are on the crystal's structure and ground state.", "The gap of a halide in r²SCAN is typically 25 to 35% too narrow, by our tests."], "caution": "The crystal's structure or ground state is in some doubt; see the notes after the results.", "values": {"electron_mass_mₑ": 0.89, "electron_masses_by_direction_mₑ": {"at 23° from the normal to the ac plane": 0.75, "at 18° from a": 0.84, "at 9° from [1−1−1]": 1.2}, "electron_mass_within_layers_mₑ": 0.87, "electron_density_of_states_mass_mₑ": 0.88, "effective_density_of_conduction_states_at_300_K_per_cm3": 2.1e+19, "conduction_bottom_at": "zone-boundary point k = (0, 0, 0.5)", "distance_to_the_next_conduction_band_eV": 2.16, "hole_mass_mₑ": 5.4, "hole_masses_by_direction_mₑ": {"at 8° from a": 3.0, "at 8° from b": 4.6, "normal to the ab plane": "over 50"}, "hole_mass_within_layers_mₑ": 3.7, "hole_density_of_states_mass_mₑ": 6.9, "effective_density_of_valence_states_at_300_K_per_cm3": 4.5e+20, "valence_top_at": "zone-boundary point k = (0.5, −0.5, 0)", "distance_to_the_next_valence_band_eV": 2.99}, "structure": {"cell": {"a": 4.511, "b": 4.8, "c": 7.401, "alpha": 70.74, "beta": 73.52, "gamma": 90.17}, "sites": [["Ba", "1a", 0, 0, 0], ["In", "1a", 0.63, 0.7345, 0.6176], ["B", "1a", 0.2752, 0.3627, 0.2911], ["F", "1a", 0.1318, 0.5813, 0.8339], ["F", "1a", 0.2669, 0.202, 0.4864], ["F", "1a", 0.3943, 0.6591, 0.2364], ["F", "1a", 0.4608, 0.2396, 0.1544], ["F", "1a", 0.589, 1.0221, 0.8134], ["F", "1a", 0.9752, 0.361, 0.2693]], "relaxed_in": "r²SCAN", "starting_structure": "a calculated one from the Alexandria database"}, "ground_state": {"method": "r²SCAN", "program": "dft", "energy_above_hull_meV_per_atom": 52, "magnetic_order": "none"}, "notes_on_the_results": {"notes": ["Holes, whose edge lies at the zone-boundary point k = (0.5, −0.5, 0): 3.04 mₑ at 8° from a, 4.58 at 8° from b and 110 normal to the ab plane, with a harmonic mean of 5.39. Within the layers the mass runs from 3.05 mₑ at 8° from a to 4.58 at 8° from b, with a harmonic mean of 3.66. Their density-of-states mass, with all bands and valleys, is 6.90 mₑ. At the edge's own wavevector, the next band lies 3.06 eV lower. Among the states within 0.1 eV of the edge, that vertical distance falls to about 2.99 eV.", "The remaining notes are on the crystal's structure and ground state.", "The crystal's relaxation moved far from the starting structure."]}, "run_times": {"this_property": ["r²SCAN single point with band energies, 5 runs (9 atoms, 72 k-points): from 8 s (bands at 159 k-points) to 15 s (bands at 306 k-points) on 16 vCPUs (AMD EPYC), summing to 56 s.", "BoltzTraP2, band interpolation and Boltzmann transport (9 atoms, 2 bands, 637 irreducible k-points): 15 s on 4 vCPUs (AMD EPYC).", "Together these used 16 vCPU-minutes."]}}